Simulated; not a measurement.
{"formula": "VP4O12", "space_group": "C2/m", "property": "orbital make-up of the electronic states", "method": {"name": "r²SCAN+U (U = 1 eV on V), with Löwdin's projections of the states", "program": "our DFT code", "known_error": "In our tests on eleven compounds of Cr to Ni, VASP's U, which acts on other orbitals than our DFT code's, gave the d states 1 to 9 points more of the valence edge, in one made the lowest empty state another band's, and moved the d states' centre up by up to 0.4 eV and the anion's p down by up to 0.6 in the five where those were compared, while another choice of orbitals often changes a share by 10 to 60% of itself."}, "notes": ["Our DFT code projects the states on free atoms' orbitals, made orthogonal by Löwdin's method, and our own script averages over energy, so counts and shares are approximate.", "A shell's centre is the mean energy of the middle 80% of its filled states, over all its element's atoms, and its marks are the means around their 10% and 90% points. Its count includes its share of the bonds, so a formally empty shell has one too.", "What a shell has below the lowest energy that is counted, as in the 2s bands of N, O and F, is left out, so its count can be short.", "Energies are from the valence-band top, and states are counted down to −12 eV. A shell may have gaps between its marks, so its centre is a mean and needn't be a level. Weight in a distant band can pull a mark far out, and the centre too.", "The U lowers the filled states of the shell that it acts on and raises the empty ones, so these figures depend on its size.", "The shares of the highest filled and the lowest empty state are means over any states that are degenerate with them. Those within 0.3 eV can differ, since a flatter band nearby can outweigh that state.", "The rest of the states lies in shells that aren't named, such as most elements' outer s, or in no orbital, as between the atoms. Most metals' empty p shells aren't projected on, so their neighbours' counts and shares take in part of that weight.", "The remaining notes are on the crystal's structure and ground state.", "r²SCAN+U can choose the wrong magnetic order, or give one to a crystal that really has none.", "A U can give moments to a compound with one d electron that really has none, as it does the metal SrVO₃, and VO₂, whose ions really pair."], "caution": "The crystal's structure or ground state is in some doubt; see the notes after the results.", "structure": {"cell": {"a": 16.829, "b": 12.643, "c": 5.172, "beta": 102.7}, "sites": [["V", "4e", 0.25, 0.25, 0], ["P", "8j", 0.0801, 0.2274, 0.1718], ["P", "8j", 0.195, 0.381, 0.4666], ["O", "4g", 0, 0.2821, 0], ["O", "4i", 0.3266, 0, 0.6128], ["O", "8j", 0.0685, 0.1312, 0.3089], ["O", "8j", 0.1093, 0.3276, 0.368], ["O", "8j", 0.1415, 0.2286, 0.9886], ["O", "8j", 0.2216, 0.374, 0.7619], ["O", "8j", 0.2462, 0.1602, 0.6895]], "relaxed_in": "r²SCAN+U (U = 1 eV on V)", "starting_structure": "a calculated one from the Materials Project"}, "values": {"filled_shells": {"V 3d": {"electrons_per_atom": 2.9, "centre_eV": -3.55, "lower_mark_eV": -7.5, "upper_mark_eV": -0.2}, "P 3p": {"electrons_per_atom": 1.1, "centre_eV": -6.13, "lower_mark_eV": -10.0, "upper_mark_eV": -1.6}, "O 2p": {"electrons_per_atom": 4.9, "centre_eV": -3.77, "lower_mark_eV": -7.7, "upper_mark_eV": -1.0}}, "shares_within_0.3_eV_of_the_valence_band_top_percent": {"V 3d": 57, "O 2p": 40, "P 3p": 1, "the rest": 3}, "shares_within_0.3_eV_of_the_conduction_band_bottom_percent": {"V 3d": 74, "O 2p": 22, "P 3p": 1, "the rest": 2}, "shares_of_the_highest_filled_state_percent": {"V 3d": 62, "O 2p": 35, "the rest": 3}, "shares_of_the_lowest_empty_state_percent": {"V 3d": 77, "O 2p": 19, "P 3p": 1, "the rest": 3}, "other_spins_edge_below_the_valence_band_top_eV": 0.33, "other_spins_edge_above_the_conduction_band_bottom_eV": 0.81, "top_and_bottom_have_opposite_spins": false}, "ground_state": {"method": "r²SCAN+U", "program": "our DFT code", "energy_above_hull_meV_per_atom": 38, "magnetic_order": "ferromagnetic", "kind_of_order_is_decided_in_this_method": false}, "notes_on_the_results": {"notes": ["The remaining notes are on the crystal's structure and ground state.", "Another structure of this formula, one from the Materials Project in space group Pbcn, lies 19 meV per atom below the crystal.", "The magnetic order is undecided, since the lowest states are too close to rank with confidence.", "The gap depends on the order: in r²SCAN+U and on the same k-points, another state, with opposed spins and no net moment, has a gap that is 0.18 eV wider.", "The electrons with a U may settle in several states, and this is the lowest that a search found in this cell."]}, "run_times": {"this_property": ["Our DFT code, r²SCAN+U single point with density of states (34 atoms, 45 k-points, 396-point k-mesh for the density of states, spin-polarised): 2.6 min on 16 vCPUs (AMD EPYC)."]}}